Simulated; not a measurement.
{"formula": "Sr2YWO6", "space_group": "C2/m", "property": "infrared spectrum", "method": {"name": "r²SCAN+U (U = 3 eV on W), from the harmonic vibrations at Γ and the Born charges, with those charges from Berry phases, and with the electronic permittivity in HSE06", "program": "dft", "known_error": "In our tests of r²SCAN on 200 measured infrared and Raman lines of 41 crystals, half of the frequencies were within 1.6% and nine in ten within 7%, soft ones worst, but no intensity was compared with a measurement; none of those tests was on a magnet."}, "notes": ["In our tests HSE06's electronic permittivity was 5% below the measured one in MnO, and 7 to 25% below PBEsol+U's in four oxides.", "By symmetry, the optical modes are 7Ag + 5Bg, seen in Raman spectra alone; and 6Au + 9Bu, seen in infrared spectra alone.", "Only a few kinds of bond are examined in naming a mode's motion, so it may also stretch others.", "The magnetic order has less symmetry than the atoms, and the modes are averaged over its domains, so any splitting that it causes is left out.", "The lines are at their harmonic, transverse frequencies. Stability away from Γ wasn't calculated. Intensities are areas, averaged over directions and for a mole of the formula as it's written. A relative one has the largest as 100, and is null where symmetry forbids the line. Brackets give the direction of the field that is absorbed. Only the main shares of the kinetic energy are given.", "The values leave out spin–orbit coupling.", "The remaining notes are on the crystal's structure and ground state.", "The gap in r²SCAN+U may be too narrow, but a U on Mo or W can also open a gap in a crystal that is really a metal.", "The magnetic orders were compared without spin–orbit coupling, which is strong on W, and can change which is lowest.", "r²SCAN+U can choose the wrong magnetic order, or give one to a crystal that really has none.", "A U can give moments to a compound with one d electron that really has none, as it does the metal SrVO₃, and VO₂, whose ions really pair."], "caution": "Some of these results are doubtful; see the notes after them.", "structure": {"cell": {"a": 9.971, "b": 5.873, "c": 5.891, "beta": 125.62}, "sites": [["Sr", "4i", 0.2477, 0, 0.7315], ["Y", "2a", 0, 0, 0], ["W", "2d", 0, 0.5, 0.5], ["O", "4i", 0.2721, 0, 0.1854], ["O", "8j", 0.0491, 0.2604, 0.3126]], "relaxed_in": "r²SCAN+U (U = 3 eV on W)", "starting_structure": "a calculated one from the Alexandria database"}, "values": {"infrared_active_lines": 15, "strongest_line_cm-1": 555, "its_intensity_km_per_mol": 1752, "total_intensity_km_per_mol": 10925, "highest_polar_longitudinal_frequency_cm-1": 749, "lines": [{"frequency_cm-1": 86, "symmetry": "Bg", "relative_intensity": null, "raman_active": true, "kinetic_energy": "O 52%, Sr 48%"}, {"frequency_cm-1": 93, "symmetry": "Au (∥ b)", "relative_intensity": 33, "raman_active": false, "kinetic_energy": "Sr 50%, O 42%"}, {"frequency_cm-1": 119, "symmetry": "Bg", "relative_intensity": null, "raman_active": true, "kinetic_energy": "O 98%", "motion": "turns WO₆ groups"}, {"frequency_cm-1": 130, "symmetry": "Bu (⊥ b)", "relative_intensity": 15, "raman_active": false, "kinetic_energy": "Sr 67%, W 19%"}, {"frequency_cm-1": 132, "symmetry": "Ag", "relative_intensity": null, "raman_active": true, "kinetic_energy": "Sr 100%"}, {"frequency_cm-1": 149, "symmetry": "Bg", "relative_intensity": null, "raman_active": true, "kinetic_energy": "O 51%, Sr 49%"}, {"frequency_cm-1": 149, "symmetry": "Ag", "relative_intensity": null, "raman_active": true, "kinetic_energy": "Sr 98%"}, {"frequency_cm-1": 161, "symmetry": "Bu (⊥ b)", "relative_intensity": 6, "raman_active": false, "kinetic_energy": "Sr 65%, W 26%"}, {"frequency_cm-1": 190, "symmetry": "Au (∥ b)", "relative_intensity": 12, "raman_active": false, "kinetic_energy": "O 57%, Sr 17%, Y 16%", "motion": "bends WO₆ groups"}, {"frequency_cm-1": 199, "symmetry": "Bu (⊥ b)", "relative_intensity": 64, "raman_active": false, "kinetic_energy": "Y 58%, O 35%"}, {"frequency_cm-1": 230, "symmetry": "Au (∥ b)", "relative_intensity": 0, "raman_active": false, "kinetic_energy": "O 61%, Y 22%, W 17%", "motion": "bends WO₆ groups"}, {"frequency_cm-1": 232, "symmetry": "Bu (⊥ b)", "relative_intensity": 32, "raman_active": false, "kinetic_energy": "Y 57%, O 23%, W 20%"}, {"frequency_cm-1": 256, "symmetry": "Au (∥ b)", "relative_intensity": 10, "raman_active": false, "kinetic_energy": "O 50%, Y 44%"}, {"frequency_cm-1": 258, "symmetry": "Ag", "relative_intensity": null, "raman_active": true, "kinetic_energy": "O 98%", "motion": "turns WO₆ groups"}, {"frequency_cm-1": 282, "symmetry": "Bu (⊥ b)", "relative_intensity": 49, "raman_active": false, "kinetic_energy": "O 42%, Y 29%, W 28%"}, {"frequency_cm-1": 302, "symmetry": "Au (∥ b)", "relative_intensity": 44, "raman_active": false, "kinetic_energy": "O 76%, W 23%", "motion": "bends WO₆ groups"}, {"frequency_cm-1": 320, "symmetry": "Bu (⊥ b)", "relative_intensity": 59, "raman_active": false, "kinetic_energy": "O 69%, W 16%", "motion": "bends WO₆ groups"}, {"frequency_cm-1": 328, "symmetry": "Bu (⊥ b)", "relative_intensity": 30, "raman_active": false, "kinetic_energy": "O 87%", "motion": "bends WO₆ groups"}, {"frequency_cm-1": 350, "symmetry": "Ag", "relative_intensity": null, "raman_active": true, "kinetic_energy": "O 100%", "motion": "bends WO₆ groups"}, {"frequency_cm-1": 350, "symmetry": "Bg", "relative_intensity": null, "raman_active": true, "kinetic_energy": "O 99%", "motion": "bends WO₆ groups"}, {"frequency_cm-1": 404, "symmetry": "Ag", "relative_intensity": null, "raman_active": true, "kinetic_energy": "O 100%", "motion": "bends WO₆ groups"}, {"frequency_cm-1": 519, "symmetry": "Au (∥ b)", "relative_intensity": 97, "raman_active": false, "kinetic_energy": "O 97%", "motion": "stretches W–O antisymmetrically"}, {"frequency_cm-1": 540, "symmetry": "Bu (⊥ b)", "relative_intensity": 73, "raman_active": false, "kinetic_energy": "O 98%", "motion": "stretches W–O antisymmetrically"}, {"frequency_cm-1": 555, "symmetry": "Bu (⊥ b)", "relative_intensity": 100, "raman_active": false, "kinetic_energy": "O 97%", "motion": "stretches W–O antisymmetrically"}, {"frequency_cm-1": 590, "symmetry": "Ag", "relative_intensity": null, "raman_active": true, "kinetic_energy": "O 100%", "motion": "stretches W–O antisymmetrically"}, {"frequency_cm-1": 606, "symmetry": "Bg", "relative_intensity": null, "raman_active": true, "kinetic_energy": "O 100%", "motion": "stretches W–O antisymmetrically"}, {"frequency_cm-1": 808, "symmetry": "Ag", "relative_intensity": null, "raman_active": true, "kinetic_energy": "O 100%", "motion": "stretches W–O symmetrically"}]}, "ground_state": {"method": "r²SCAN+U", "program": "dft", "energy_above_hull_meV_per_atom": 17, "magnetic_order": "antiferromagnetic"}, "notes_on_the_results": {"notes": ["The second strongest line, at 519 cm⁻¹, is 97% as strong as the strongest, so a small error could make them change places.", "The Born charges, as means over directions and each element's atoms, are 2.50 for Sr, 4.55 for Y, 6.18 for W and −2.62 for O. A line's dipole needn't follow from the mean Born charges, since their principal values run from −4.58 to −1.62 for O.", "The remaining notes are on the crystal's structure and ground state.", "The lowest calculated mixture of competing phases rests on the fitted energy of W, with which that metal's compounds are usually off by 0.1 eV for each of its atoms, and seldom by over 0.3. Alloys and other metal-rich compounds of W are left out in r²SCAN+U, and one of them might lower the mixture."]}, "run_times": {"this_property": ["r²SCAN+U finite-difference Γ-point phonons with their ground state (20 atoms, 90 k-points, spin-polarised): 26 min on 16 vCPUs (AMD EPYC).", "r²SCAN+U single point with Berry-phase polarisation, 31 runs (20 atoms, 245 k-points, spin-polarised): 39 s to 3.1 min each on 16 vCPUs, summing to 50 min.", "HSE06 single point (20 atoms, 36 k-points, spin-polarised): 8.4 min on 16 vCPUs (AMD EPYC).", "HSE06 DFPT permittivity and Born charges with their ground state (20 atoms, 36 k-points, further k-points of its own for the field's response, spin-polarised): 14 min on 32 vCPUs (Intel Xeon).", "Together these used 30 vCPU-hours."]}}